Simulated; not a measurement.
{"formula": "ZrSnBi", "space_group": "P4/nmm", "property": "surface energy and work function", "of": {"face": "(1 0 0)", "termination": "half a plane of ZrSnBi, with ZrSnBi at 2.04 Å beneath it as cut"}, "method": {"name": "r²SCAN+rVV10 on a slab", "program": "dft", "known_error": "In our r²SCAN tests, work functions were 0.2 eV too low on average and up to 0.7 (37 faces of 16 crystals), and five elements' mean surface energies within 21% of measurement; compounds' are untested."}, "notes": ["The surface stress is rough: in our test on one face of a metal, it went from 0.8 to 1.9 N/m with the mesh and the thickness.", "The cut leaves half of one plane on each side, and a face that ends in a whole plane can have very different values.", "The cut breaks 11.0 Zr–Bi (3.08 Å), 5.5 Sn–Sn (2.89 Å) and 5.5 Zr–Sn (3.09 Å) bonds per nm², for the two new faces together.", "The slab is bare and stoichiometric. A learned potential (PET-OMat) chose its cut and starting positions, from which r²SCAN+rVV10 relaxed it. A reconstruction may have been missed, and no other thickness was tried.", "The values leave out spin–orbit coupling."], "values": {"surface_energy_J_per_m2": 1.32, "work_function_eV": 4.34, "tensile_surface_stress_averaged_over_directions_N_per_m": 1.2, "outer_atoms_move_out_from_slab_middle_A": {"Zr": -0.2, "Bi": -0.07, "Sn": 0.21}}, "structure": {"origin_choice": 2, "cell": {"a": 4.082, "c": 8.912}, "sites": [["Zr", "2c", 0.25, 0.25, 0.2599], ["Sn", "2a", 0.75, 0.25, 0], ["Bi", "2c", 0.25, 0.25, 0.6191]], "relaxed_in": "r²SCAN+rVV10", "starting_structure": "a calculated one from the Alexandria database", "slab": {"atoms": 48, "thickness_A": 16.3, "surface_cell": {"a": 4.08, "b": 17.82, "gamma": 90.0}}}, "ground_state": {"method": "r²SCAN+rVV10", "program": "dft", "energy_above_hull_meV_per_atom": 0, "magnetic_order": "none"}, "notes_on_the_results": {"notes": ["Another cut of this face gives 1.31 J/m²."]}, "run_times": {"this_property": ["The learned potential PET-OMat, first guess at the structure, which DFT may not use (6 atoms): 10 s on 4 vCPUs (AMD EPYC).", "The learned potential PET-OMat, screening and relaxations of candidate slabs, 3 runs (at most 112 atoms): from 32 s (1 face) to 2.9 min (12 faces) on 16 vCPUs, summing to 4.0 min.", "r²SCAN+rVV10 relaxation in a fixed cell, 4 runs (cell with vacuum): from 11 s (12 atoms, 81 k-points, 4 steps) to 2.5 min (48 atoms, 27 k-points, 6 steps) on 16 vCPUs, summing to 3.9 min.", "r²SCAN+rVV10 single point, 8 runs: from 11 s (12 atoms, 196 k-points, cell with vacuum) to 2.6 min (48 atoms, 56 k-points, cell with vacuum) on 16 vCPUs (Intel Xeon), summing to 5.7 min.", "Together these used 3.6 vCPU-hours.", "These runs were for 4 cuts of its faces together."]}}